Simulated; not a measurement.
{"formula": "K4InI5", "space_group": "I4/mmm", "property": "relaxed structure and formation energy", "method": {"name": "r²SCAN+rVV10", "program": "our DFT code"}, "notes": ["A learned potential took the relaxation's first steps, and DFT finished it. No distortion of lower symmetry was looked for, except any that an order of spins or orbitals brings, so the crystal may be unstable against one.", "The values with spin–orbit coupling rest on a further run, with no atom moved. All the others leave it out. In our tests on six compounds, our DFT code and VASP differed by 0.01 eV per atom on average in the coupling's effect on the formation energy.", "The hull is built from a list of measured and predicted phases of these elements, in the same method. Most of those were relaxed by a learned potential and then loosely by DFT, which in a few left the potential's cell as it was.", "A label such as K1 counts that element's sites, in the structure's order.", "The formation energy is relative to bcc K, fcc In and solid I₂.", "Our list of phases has no other structure of this formula, so none was compared.", "The gap of a halide in r²SCAN+rVV10 is typically 25 to 35% too narrow, by our tests."], "structure": {"cell": {"a": 4.934, "c": 34.964}, "sites": [["K", "4e", 0, 0, 0.2], ["K", "4e", 0, 0, 0.4006], ["In", "2a", 0, 0, 0], ["I", "2b", 0, 0, 0.5], ["I", "4e", 0, 0, 0.0996], ["I", "4e", 0, 0, 0.3002]], "relaxed_in": "r²SCAN+rVV10", "before_relaxation": {"source": "a calculated one from the Alexandria database", "space_group": "I4/mmm", "cell": {"a": 5.042, "c": 35.755}, "sites": [["K", "4e", 0, 0, 0.1999], ["K", "4e", 0, 0, 0.4007], ["In", "2a", 0, 0, 0], ["I", "2b", 0, 0, 0.5], ["I", "4e", 0, 0, 0.0992], ["I", "4e", 0, 0, 0.3001]]}}, "values": {"formation_energy_eV_per_atom": -1.445, "energy_above_hull_meV_per_atom": 14, "cohesive_energy_eV_per_atom": 2.81, "band_gap_eV": 2.13, "gap_is_direct": true, "least_direct_gap_eV": 2.13, "density_g_per_cm3": 3.53, "volume_Å3_per_atom": 42.56, "magnetic_order": "none", "formation_energy_with_spin_orbit_eV_per_atom": -1.43, "band_gap_with_spin_orbit_eV": 2.06, "least_direct_gap_with_spin_orbit_eV": 2.06, "dimensions_of_bonding": 3, "is_polar": false, "nearest_neighbours_Å": {"In–I": 3.48, "K–I": 3.48}, "neighbours": {"K1": "6 I (4 at 3.49, 1 at 3.50 and 1 at 3.51 Å) [KI₆ octahedron]", "K2": "6 I (1 at 3.48, 4 at 3.49 and 1 at 3.51 Å) [KI₆ octahedron]", "In": "6 I (2 at 3.48 and 4 at 3.49 Å) [InI₆ octahedron]", "I1": "2 K at 3.48 Å and 4 In at 3.49 Å", "I2": "1 In at 3.48 Å and 5 K (4 at 3.49 and 1 at 3.51 Å)", "I3": "6 K (4 at 3.49, 1 at 3.50 and 1 at 3.51 Å)"}, "lowest_mixture_of_other_formulas": [{"formula": "KI", "space_group": "Fm-3m", "share_of_atoms": 0.8, "formation_energy_eV_per_atom": -1.693, "structure_is_from": "the Materials Project"}, {"formula": "InI", "space_group": "Cmcm", "share_of_atoms": 0.2, "formation_energy_eV_per_atom": -0.522, "structure_is_from": "the Materials Project"}], "energy_above_that_mixture_meV_per_atom": 14}, "notes_on_the_results": {"notes": ["Through its 6 I, In shares edges with 4 In, and corners with 4 In (In–I–In 180°). That count leaves out K.", "The relaxed crystal is itself among the listed phases, one from Alexandria.", "No moments survive from a start with parallel spins.", "The band gap is direct, at the zone-boundary point k = (0.5, 0, 0.5). Here k is in the reciprocal axes of the conventional cell."], "on_the_method": {"known_error": "On compounds with a large volume per atom in our tests, it missed measured formation enthalpies by 0.06 eV per atom and volumes by 1.7% on average. Its competing phases and elements may have used any of our builds. Put on one zero, their energies agreed within 0.13 meV per atom in nine of ten, but about one magnetic run in fifty ended in another state."}}, "run_times": {"relaxation_and_ground_state": ["The learned potential PET-MAD, first guess at the structure, which DFT may not use (10 atoms): 10 s on 4 vCPUs (AMD EPYC).", "Our DFT code, r²SCAN+rVV10 single point, 2 runs (10 atoms, 25 k-points): 10 s and 13 s (spin-polarised) on 4 vCPUs (Intel Xeon).", "Our DFT code, r²SCAN+rVV10 relaxation (10 atoms, 25 k-points, 5 steps): 15 s on 4 vCPUs (Intel Xeon).", "Our DFT code, r²SCAN+rVV10 relaxation (10 atoms, 128 k-points, 2 steps): 4 s on 16 vCPUs (AMD EPYC).", "Our DFT code, r²SCAN+rVV10 single point with band energies, 2 runs (10 atoms, 25 k-points): 14 s (bands at 17 k-points) and 37 s (bands at 31 k-points) on 4 vCPUs (Intel Xeon).", "Our DFT code, r²SCAN+rVV10+SOC single point with band energies (10 atoms, 25 k-points, bands at 9 k-points): 17 s on 16 vCPUs (Intel Xeon).", "Together these used 12 vCPU-minutes."]}}